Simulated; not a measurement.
{"formula": "SrSn2As2", "space_group": "R-3m", "property": "plasma frequency and Fermi velocity", "method": {"name": "r²SCAN+rVV10", "program": "The DFT code and BoltzTraP2 26.3.1", "known_error": "In our tests on 28 metals, its plasma frequencies missed the measured ones by 13% in the median and were mostly too high, most of all in the magnets Fe and FeSn, at 1.7 and 2.6 times the measured."}, "caution": "Some of these results are doubtful; see the notes after them.", "structure": {"cell": {"a": 4.225, "c": 26.698}, "sites": [["Sr", "3a", 0, 0, 0], ["Sn", "6c", 0, 0, 0.2088], ["As", "6c", 0, 0, 0.4071]], "relaxed_in": "r²SCAN+rVV10", "starting_structure": "a measured one from the Crystallography Open Database"}, "values": {"plasma_frequency_eV": null, "rms_fermi_velocity_1e5_m_per_s": null, "resistivity_times_mean_free_path_1e-16_ohm_m2": null}, "ground_state": {"method": "r²SCAN+rVV10", "program": "dft", "energy_above_hull_meV_per_atom": 0, "magnetic_order": "none"}, "notes_on_the_results": {"notes": ["BoltzTraP2 interpolated the bands from 3000 irreducible k-points. The sums over the Fermi surface are at 300 K, without spin–orbit coupling. The plasma frequency is Drude's, unscreened. All electrons are taken to have one mean free path λ, which isn't calculated. Correlations that make electrons heavier are left out. The figures below failed a check, so they are only a guide, and aren't given as values.", "The plasma frequency is 0.24 eV in the ab plane and 0.18 along c, with a root mean square of 0.22. The root-mean-square velocity is 2.36 × 10⁵ m/s.", "The resistivity times λ is 2300 × 10⁻¹⁶ Ω m² in the ab plane and 3100 along c, with a harmonic mean of 2500. A product of over 999 isn't given as a value, since it is only rough, and the k-mesh's noise can make it far too low.", "With under 0.02 states per eV and atom at the Fermi level the sums are unsure, since the k-meshes may miss or misjudge such small pockets of carriers. The valence and conduction bands overlap by next to nothing, if at all, so the number of carriers depends strongly on the temperature.", "A plasma frequency under 0.2 eV may be mostly the k-mesh's noise.", "The remaining notes are on the crystal's structure and ground state.", "The ground state's bands, in r²SCAN+rVV10, touch or overlap only slightly, and that functional can close a real gap."]}, "run_times": {"this_property": ["r²SCAN+rVV10 single point with band energies, 2 runs (5 atoms, 392 k-points): 17 s (bands at 66 k-points) and 23 s (bands at 169 k-points) on 4 vCPUs (Intel Xeon).", "r²SCAN+rVV10 single point with band energies, 7 runs (5 atoms, 392 k-points): from 5 s (bands at 320 k-points) to 57 s (bands at 3,000 k-points) on 16 vCPUs, summing to 2.1 min.", "BoltzTraP2, band interpolation and Boltzmann transport, 5 runs (5 atoms, 2 bands): from 2 s (66 irreducible k-points) to 49 s (3,000 irreducible k-points) on 4 vCPUs, summing to 64 s.", "Together these used 40 vCPU-minutes."]}}